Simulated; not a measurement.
{"formula": "K2Pa2USe6", "space_group": "C2/m", "property": "band gap", "method": {"name": "HSE06, without phonons or spin–orbit coupling", "program": "dft", "known_error": "In our tests HSE06 and r²SCAN disagreed on which magnets are half-metals, as on Co₂MnSi and Co₂FeSi, and we have no test of one spin's gap against measurement."}, "notes": ["HSE06 exaggerates a metal's splitting of the spins, and can make a half-metal of one that really has no such gap, or no moments.", "The calculation keeps the crystal's symmetry, so it could miss a gap that needs orbitals or charges to order, or atoms to pair.", "The remaining notes are on the crystal's structure and ground state.", "Few compounds of Pa have been made, so a missing competing phase is likelier than usual.", "A partly filled 5f shell has several states in r²SCAN, and a calculation can end in one that is up to 0.1 eV per atom above the lowest, with another gap and another ranking of the magnetic orders.", "The ground state's moments on protactinium and uranium are the spins alone, without the orbital moments that spin–orbit coupling brings. The real moments on protactinium and uranium, and their order, may be quite different, or they may vanish.", "r²SCAN puts the filled 5f levels of protactinium and uranium too high and the empty ones too low, which can close a gap, and then makes its magnetic order unreliable.", "r²SCAN+rVV10 can give a metal moments that are too large, or that the real one lacks, and can choose the wrong order."], "caution": "The crystal's structure or ground state is in some doubt; see the notes after the results.", "values": {"band_gap_eV": 0.0, "gap_of_one_spin_eV": 3.28}, "structure": {"cell": {"a": 7.295, "b": 12.589, "c": 8.081, "beta": 107.1}, "sites": [["K", "4g", 0, 0.1674, 0], ["Pa", "4h", 0, 0.3379, 0.5], ["U", "2c", 0, 0, 0.5], ["Se", "4i", 0.264, 0, 0.2853], ["Se", "8j", 0.2354, 0.1706, 0.7074]], "relaxed_in": "r²SCAN+rVV10", "starting_structure": "a calculated one from the Alexandria database"}, "ground_state": {"method": "r²SCAN+rVV10", "program": "dft", "energy_above_hull_meV_per_atom": 51, "band_gap_eV": 0.0, "band_gap_with_spin_orbit_eV": 0.0, "magnetic_order": "ferromagnetic", "kind_of_order_is_decided_in_this_method": false}, "notes_on_the_results": {"notes": ["The valence and conduction bands overlap, by at least 0.04 eV.", "It is a half-metal in HSE06: the minority spin has a gap of 3.28 eV, with the Fermi level about 2.9 eV above the gap's lower edge.", "In r²SCAN+rVV10 it is a half-metal too.", "The remaining notes are on the crystal's structure and ground state.", "The magnetic order is undecided, since the lowest states are too close to rank with confidence.", "Spin–orbit coupling takes the ground state's density of states at the Fermi level from 0.23 to 0.41 per eV per atom."]}, "run_times": {"this_property": ["HSE06 single point with band energies (11 atoms, 45 k-points, bands at 7 k-points, spin-polarised): 69 min on 16 vCPUs (Intel Xeon).", "HSE06 single point with band energies (11 atoms, 45 k-points, bands at 7 k-points, spin-polarised): 17 min on 32 vCPUs (Intel Xeon).", "PBEsol+U single point, 3 runs (11 atoms, 8 k-points, spin-polarised): 18 to 61 s each on 4 vCPUs (Intel Xeon), summing to 2.0 min.", "PBEsol+U search for the lowest filling of the orbitals (11 atoms, 8 k-points, spin-polarised, light settings): 5.1 min on 4 vCPUs (Intel Xeon).", "HSE06 single point with band energies, with its SCF unconverged, 4 runs (11 atoms, 45 k-points, bands at 7 k-points, spin-polarised): 2.5 to 4.3 min each on 32 vCPUs (Intel Xeon), summing to 14 min.", "Together these used 35 vCPU-hours."]}}